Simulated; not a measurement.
{"formula": "KCu2ICl2", "space_group": "P2_1/m", "property": "relaxed structure and formation energy", "method": {"name": "r²SCAN+rVV10", "program": "dft"}, "notes": ["A learned potential took the relaxation's first steps, and DFT finished it. No distortion of lower symmetry was looked for, except any that an order of spins or orbitals brings, so the crystal may be unstable against one.", "The values with spin–orbit coupling rest on a further run, with no atom moved. All the others leave it out.", "The hull is built from a list of measured and predicted phases of these elements, in the same method. Most of those were relaxed by a learned potential and then loosely by DFT, which in a few left the potential's cell as it was.", "In our tests the cohesive energies of 22 transition metals missed by 0.4 eV per atom on average, and a compound carries its elements' errors in proportion.", "A label such as Cl1 counts that element's sites, in the structure's order.", "The formation energy is relative to bcc K, fcc Cu, solid I₂ and Cl₂ molecules.", "Our list of phases has no other structure of this formula, so none was compared.", "r²SCAN binds monovalent Cu in halides too weakly against divalent Cu and the metal, by 0.3 to 0.5 eV for each Cu atom in our tests against measurement. So it makes the real CuCl, CuBr and CuI unstable, and halides with less Cu too stable.", "r²SCAN+rVV10 puts Cu's and Ag's filled d levels too high, so such a compound's gap is typically 1 to 2 eV too narrow, and can close."], "values": {"formation_energy_eV_per_atom": -1.038, "energy_above_hull_meV_per_atom": 4, "cohesive_energy_eV_per_atom": 3.25, "band_gap_eV": 2.47, "gap_is_direct": true, "least_direct_gap_eV": 2.47, "density_g_per_cm3": 4.12, "volume_Å3_per_atom": 24.44, "magnetic_order": "none", "formation_energy_with_spin_orbit_eV_per_atom": -1.034, "band_gap_with_spin_orbit_eV": 2.41, "least_direct_gap_with_spin_orbit_eV": 2.41, "dimensions_of_bonding": 3, "is_polar": false, "nearest_neighbours_Å": {"Cu–Cl": 2.36, "Cu–I": 2.65, "K–Cl": 3.07}, "neighbours": {"K": "6 Cl at 3.07 to 3.29 Å, 3 I (2 at 3.87 and 1 at 3.93 Å) and 4 Cu (2 at 3.94 and 2 at 4.03 Å)", "Cu": "2 Cl at 2.36 and 2.37 Å, 3 Cu (1 at 2.53, 1 at 2.57 and 1 at 2.58 Å) and 2 I at 2.65 and 2.68 Å [CuCl₂I₂ tetrahedron, angles 98 to 123°]", "I": "4 Cu (2 at 2.65 and 2 at 2.68 Å) and 3 K (2 at 3.87 and 1 at 3.93 Å)", "Cl1": "2 Cu at 2.37 Å (66° apart) and 3 K (1 at 3.07 and 2 at 3.18 Å)", "Cl2": "2 Cu at 2.36 Å (66° apart) and 3 K (1 at 3.10 and 2 at 3.29 Å)"}, "lowest_mixture_of_other_formulas": [{"formula": "K2Cu2Cl5", "space_group": "Ima2", "share_of_atoms": 0.5, "formation_energy_eV_per_atom": -1.447, "structure_is_from": "Alexandria"}, {"formula": "Cu4I5", "space_group": "I-4", "share_of_atoms": 0.3, "formation_energy_eV_per_atom": -0.215, "structure_is_from": "OQMD"}, {"formula": "KCl", "space_group": "Fm-3m", "share_of_atoms": 0.111, "formation_energy_eV_per_atom": -2.288, "structure_is_from": "the Materials Project"}, {"formula": "Cu", "share_of_atoms": 0.089}], "energy_above_that_mixture_meV_per_atom": 4}, "structure": {"cell": {"a": 7.237, "b": 5.15, "c": 8.441, "beta": 111.22}, "sites": [["K", "2e", 0.1745, 0.25, 0.3723], ["Cu", "4f", 0.3899, 0.5008, 0.8448], ["I", "2e", 0.7325, 0.25, 0.9323], ["Cl", "2e", 0.1018, 0.25, 0.7094], ["Cl", "2e", 0.61, 0.25, 0.3898]], "relaxed_in": "r²SCAN+rVV10", "before_relaxation": {"source": "a calculated one, made by putting other elements into a structure from the Materials Project or the Crystallography Open Database and relaxing it with the learned potential PET-OMat", "space_group": "P2_1/m", "cell": {"a": 7.393, "b": 5.248, "c": 8.959, "beta": 111.8}, "sites": [["K", "2e", 0.182, 0.25, 0.3938], ["Cu", "4f", 0.3885, 0.5006, 0.849], ["I", "2e", 0.7254, 0.25, 0.9402], ["Cl", "2e", 0.1011, 0.25, 0.7135], ["Cl", "2e", 0.6013, 0.25, 0.3723]]}}, "notes_on_the_results": {"notes": ["Through its 2 I and 2 Cl, Cu shares edges with 3 Cu, and corners with 2 Cu (Cu–I–Cu 85°). That count leaves out K.", "No moments survive from a start with parallel spins.", "The band gap is direct, at Γ."], "on_the_method": {"known_error": "On compounds with a large volume per atom in our tests, it missed measured formation enthalpies by 0.06 eV per atom and volumes by 1.7% on average. Its competing phases and elements may have used any of our builds. Put on one zero, their energies agreed within 0.13 meV per atom in nine of ten, but about one magnetic run in fifty ended in another state."}}, "run_times": {"relaxation_and_ground_state": ["The learned potential PET-MAD, first guess at the structure, which DFT may not use (12 atoms): 12 s on 4 vCPUs (AMD EPYC).", "r²SCAN+rVV10 single point, 2 runs (12 atoms): 8 s (24 k-points) and 29 s (36 k-points, spin-polarised) on 4 vCPUs (Intel Xeon).", "r²SCAN+rVV10 single point (12 atoms, 144 k-points): 12 s on 16 vCPUs (Intel Xeon).", "r²SCAN+rVV10 relaxation (12 atoms, 36 k-points, 6 steps): 11 s on 16 vCPUs (Intel Xeon).", "r²SCAN+rVV10 single point with band energies (12 atoms, 36 k-points, bands at 92 k-points): 8 s on 16 vCPUs (AMD EPYC).", "r²SCAN+rVV10 single point with band energies (12 atoms, 36 k-points, bands at 19 k-points): 22 s on 4 vCPUs (Intel Xeon).", "r²SCAN+rVV10+SOC single point with band energies (12 atoms, 24 k-points, bands at 13 k-points): 18 s on 16 vCPUs (Intel Xeon).", "Together these used 18 vCPU-minutes."]}}